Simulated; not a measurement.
{"material": "amorphous Zr₅₂Al₂₄Si₁₉Hf₅ oxynitride with 36% N", "family": "amorphous high-κ oxides", "design": {"base": "Zr", "second": "Hf", "second_percent": 5, "third": "Al", "third_percent": 24, "fourth": "Si", "fourth_percent": 19, "nitrogen": 36}, "nominal_atomic_percent": {"Al": 9.25, "Hf": 1.93, "N": 22.12, "O": 39.32, "Si": 7.33, "Zr": 20.05}, "method": "The learned potential PET-MAD-S 1.6 cooled 6 melts of about 100 atoms (starting temperature 3600 to 4200 K) at 79 to 93 K/ps, with its pressure corrected to DFT's, to 45% of their starting temperature, and then to 300 K in a few ps. r²SCAN+rVV10 then relaxed each glass's atoms and volume at 0 K. Springs kept the hot anions from pairing. So fast a quench leaves more disorder than a real glass has, and the composition may really crystallise or unmix. VASP then calculated the cells in r²SCAN+rVV10 at one k-point, without spin. A learned potential proposes how the ions follow a strain or a field, and directions in which it slides are pinned. That can leave one cell's modulus a fifth too high. The moduli are Voigt's averages, an upper bound. Neighbours are counted within 1.32 times the cation's usual distance to its three nearest anions, and their means are over the cations. The mean bond length averages each kind of bond's median. The formation energy is from the elements' crystals and molecules, with no correction. The electrons' responses are plain r²SCAN's. The spectrum is of independent electrons on a finer mesh, with the empty bands raised by HSE06's shift. Tauc's line is fitted where α is 30,000 to 200,000 per cm, and no gap is given where it ends well below the cells' lowest transitions. The index is at 633 nm, from ε∞ in a finite field, with that spectrum's dispersion.", "check_against_measurements": {"summary": "Against measurements on dense films and bulk glasses of oxides and oxynitrides, this method's mean error, and its root-mean-square error in a change, were: density 1% low and 5% (45 cases); Young's modulus 18% low and 21% (29 cases); index 1% high and 3% (34 cases); dielectric constant κ 3% low and 37% (76 cases); Tauc gap 13% low and 23% (31 cases, and 1 with no value). Over amorphous materials of all sorts, they were 1% high and 2% for 50 bond lengths, and 1% high and 13% for 53 coordination numbers. No formation energy or thermal conductivity was compared.", "properties": {"density": {"bar": "met", "least_change_taken_as_resolved": "12%"}, "Young's modulus": {"bar": "missed, with an error in a change of 21% (23% among films), against a bar of 11% and 64% for predicting no change", "least_change_taken_as_resolved": "26%"}, "refractive index": {"bar": "missed, with an error in a change of 4.1% among films, against a bar of 3.5% and 19% for predicting no change", "least_change_taken_as_resolved": "7%"}, "dielectric constant κ": {"bar": "missed, with an error in a change of 37% (45% among films), against a bar of 15% and 90% for predicting no change", "least_change_taken_as_resolved": "57%"}, "Tauc gap": {"bar": "missed, with an error in a change of 23%, against a bar of 9% and 39% for predicting no change", "least_change_taken_as_resolved": "26%"}, "mean bond length": {"bar": "missed, with an error in a change of 2.7% among films, against a bar of 2% and 22% for predicting no change", "least_change_taken_as_resolved": "4%"}, "mean coordination number": {"bar": "missed, with an error in a change of 13% (15% among films), against a bar of 10% and 69% for predicting no change", "least_change_taken_as_resolved": "17%"}}}, "known_limit": "In the comparison with measurements, five of nine films with much La or Zr had a calculated κ of 1.6 to 1.8 times the measured one, though two of LaLuO₃ had a third too little. So a rise in κ that comes from adding either may not be real.", "density_g_per_cm3": {"mean": 4.897, "standard_error": 0.035, "cells": 6}, "youngs_modulus_gpa": {"mean": 161.182, "standard_error": 5.534, "cells": 6}, "refractive_index": {"mean": 2.233, "standard_error": 0.011, "cells": 4}, "static_dielectric_constant": {"mean": 18.253, "standard_error": 0.928, "cells": 4}, "tauc_gap_ev": {"mean": 3.608, "standard_error": 0.046, "cells": 4}, "mean_coordination": {"mean": 5.329, "standard_error": 0.041, "cells": 6}, "mean_bond_length_angstrom": {"mean": 2.033, "standard_error": 0.004, "cells": 6}, "formation_energy_ev_per_atom": {"mean": -2.673, "standard_error": 0.009, "cells": 6}, "neighbours": {"Al": {"N": {"number": 1.564, "median_distance_angstrom": 1.883}, "O": {"number": 2.909, "median_distance_angstrom": 1.814}}, "Hf": {"N": {"number": 2.25, "median_distance_angstrom": 2.185}, "O": {"number": 3.75, "median_distance_angstrom": 2.125}}, "N": {"Al": {"number": 0.647, "median_distance_angstrom": 1.883}, "Hf": {"number": 0.203, "median_distance_angstrom": 2.185}, "Si": {"number": 0.729, "median_distance_angstrom": 1.72}, "Zr": {"number": 2.18, "median_distance_angstrom": 2.187}}, "O": {"Al": {"number": 0.681, "median_distance_angstrom": 1.814}, "Hf": {"number": 0.191, "median_distance_angstrom": 2.125}, "Si": {"number": 0.345, "median_distance_angstrom": 1.651}, "Zr": {"number": 1.894, "median_distance_angstrom": 2.16}}, "Si": {"N": {"number": 2.205, "median_distance_angstrom": 1.72}, "O": {"number": 1.841, "median_distance_angstrom": 1.651}}, "Zr": {"N": {"number": 2.417, "median_distance_angstrom": 2.187}, "O": {"number": 3.708, "median_distance_angstrom": 2.16}}}, "spectrum": {"note": "Near and below the gap it includes the defect states that so fast a quench leaves.", "photon_energy_ev": [2.6, 3.1, 3.6, 4.1, 4.6, 5.1, 5.6, 6.1, 6.6], "epsilon_2": [0.0, 0.0, 0.064, 0.378, 1.217, 2.316, 3.231, 3.99, 4.47]}, "notes_on_the_results": {"remarks": ["HSE06's highest filled and lowest empty levels at Γ, which may be a defect's, lie 3.52, 3.45, 3.72, 3.27 eV apart in the cells. It puts the six levels on each side of the gap 0.90 eV further apart, on average, than r²SCAN does.", "Tauc's line is fitted to the cells' mean r²SCAN spectrum of independent electrons, raised by that much, where α is 30,000 to 200,000 cm⁻¹. α first reaches 10,000 cm⁻¹ at 3.85 eV and 100,000 cm⁻¹ at 4.60 eV.", "The cells' own indices are 2.261, 2.241, 2.216, 2.213, and those cells' mean density is 4.915 g/cm³."]}, "run_times": ["melt and quench on the learned potential PET-MAD-S 1.6, 6 runs (96 to 104 atoms): 3,277 to 5,181 s each on 4 vCPUs (Intel Xeon).", "r²SCAN+rVV10 relaxation in VASP, 6 runs (96 to 104 atoms): 198 to 583 s each on 16 vCPUs (AMD EPYC, Intel Xeon).", "r²SCAN response to a field in VASP, 4 runs (96 to 104 atoms): 1,049 to 1,857 s each on 16 vCPUs (AMD EPYC, Intel Xeon).", "r²SCAN+rVV10 force constants in VASP, 4 runs (96 to 104 atoms): 380 to 718 s each on 16 vCPUs (AMD EPYC).", "r²SCAN+rVV10 elastic constants in VASP, 6 runs (96 to 104 atoms): 593 to 1,120 s each on 16 vCPUs (AMD EPYC, Intel Xeon).", "HSE06 levels in VASP, 4 runs (96 to 104 atoms): 141 to 292 s each on 16 vCPUs (AMD EPYC, Intel Xeon).", "r²SCAN optical spectrum in VASP, 4 runs (96 to 104 atoms): 459 to 1,352 s each on 16 vCPUs (AMD EPYC, Intel Xeon)."]}